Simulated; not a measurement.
{"series": "Capture at the levels of Be_C–O_C in diamond", "what_changes": "the charge", "about": "These values are gathered from the members' own records, and the series may have further members that aren't given here. A pair of members is compared in the methods that have both. The methods disagree on it if two put it in opposite orders, each by more than any stated margin, and it's otherwise too close to tell if one is within that margin. Signs are counted likewise. A percentage is null where the mean size is within the margin. Agreement between methods doesn't show that they're right.", "quantities": [{"quantity": "the level above the valence band, in eV", "methods_and_checks": ["DFT, in supercells of 120 to 224 sites, with the screened hybrid HSE06, r²SCAN with 1/ε∞ of exact exchange (DD-r²SCAN), the middle-range hybrid HISS and plain r²SCAN. Each has its own band edges and its own curves, along the line between the two charges' minima. A small v is a vacancy. HSE06's levels passed their lab check, missing 55 measured ones, mostly in Si, Ge and GaN, by 0.13 eV on average (10% of the gap), while HISS's and r²SCAN's failed it. HSE06's differences within a host missed by 0.14 eV, nearly their own mean size, its only three in oxides were about 0.4 eV too shallow, and no gate oxide or silicon nitride was checked."], "members": [{"member": "(+1/0)", "HSE06": 0.38, "DD-r²SCAN": 0.52, "HISS": 0.59, "r²SCAN": 0.09}, {"member": "(0/-1)", "note": "Its own record has further notes.", "HSE06": 2.26, "DD-r²SCAN": 2.23, "HISS": 2.5, "r²SCAN": 1.71}, {"member": "(-1/-2)", "note": "Its own record has further notes.", "HSE06": 4.56, "DD-r²SCAN": 4.78, "HISS": 5.09, "r²SCAN": 4.04}], "agreement": {"margin": 0.03, "all methods": {"on_each_member's_sign": {"agree": 3, "disagree": 0}, "on_each_pair's_order": {"agree": 3, "disagree": 0}}, "DD-r²SCAN against HSE06": {"on_each_member's_sign": {"agree": 3, "disagree": 0}, "on_each_pair's_order": {"agree": 3, "disagree": 0}, "mean_difference": 0.11, "mean_absolute_difference_as_percent_of_the_mean_size": 5.4, "mean_absolute_difference_in_changes_between_members_as_percent_of_their_mean_size": 6.0}, "HISS against HSE06": {"on_each_member's_sign": {"agree": 3, "disagree": 0}, "on_each_pair's_order": {"agree": 3, "disagree": 0}, "mean_difference": 0.327, "mean_absolute_difference_as_percent_of_the_mean_size": 13.6, "mean_absolute_difference_in_changes_between_members_as_percent_of_their_mean_size": 7.7}, "r²SCAN against HSE06": {"on_each_member's_sign": {"agree": 3, "disagree": 0}, "on_each_pair's_order": {"agree": 3, "disagree": 0}, "mean_difference": -0.453, "mean_absolute_difference_as_percent_of_the_mean_size": 18.9, "mean_absolute_difference_in_changes_between_members_as_percent_of_their_mean_size": 6.2}}}, {"quantity": "the mean of the two charges' relaxation energies, in eV", "methods_and_checks": ["DFT, in supercells of 120 to 224 sites, with the screened hybrid HSE06, r²SCAN with 1/ε∞ of exact exchange (DD-r²SCAN), the middle-range hybrid HISS and plain r²SCAN. Each has its own band edges and its own curves, along the line between the two charges' minima. A small v is a vacancy. These missed their lab check: 20 in HSE06, mostly in GaN, were too large by 0.17 eV on average (53% of their mean), as an offset and not a factor, though changes within a host were good to 28%."], "members": [{"member": "(+1/0)", "HSE06": 0.31, "DD-r²SCAN": 0.33, "HISS": 0.41, "r²SCAN": 0.2}, {"member": "(0/-1)", "note": "Its own record has further notes.", "HSE06": 1.03, "DD-r²SCAN": 1.07, "HISS": 1.3, "r²SCAN": 0.86}, {"member": "(-1/-2)", "note": "Its own record has further notes.", "HSE06": 0.24, "DD-r²SCAN": 0.25, "HISS": 0.28, "r²SCAN": 0.2}], "agreement": {"margin": 0.03, "all methods": {"on_each_member's_sign": {"agree": 3, "disagree": 0}, "on_each_pair's_order": {"agree": 2, "disagree": 0, "too_close_to_tell": 1}}, "DD-r²SCAN against HSE06": {"on_each_member's_sign": {"agree": 3, "disagree": 0}, "on_each_pair's_order": {"agree": 3, "disagree": 0}, "mean_difference": 0.0233, "mean_absolute_difference_as_percent_of_the_mean_size": 4.4, "mean_absolute_difference_in_changes_between_members_as_percent_of_their_mean_size": 3.8}, "HISS against HSE06": {"on_each_member's_sign": {"agree": 3, "disagree": 0}, "on_each_pair's_order": {"agree": 3, "disagree": 0}, "mean_difference": 0.137, "mean_absolute_difference_as_percent_of_the_mean_size": 25.9, "mean_absolute_difference_in_changes_between_members_as_percent_of_their_mean_size": 29.1}, "r²SCAN against HSE06": {"on_each_member's_sign": {"agree": 3, "disagree": 0}, "on_each_pair's_order": {"agree": 2, "disagree": 0, "too_close_to_tell": 1}, "mean_difference": -0.107, "mean_absolute_difference_as_percent_of_the_mean_size": 20.3, "mean_absolute_difference_in_changes_between_members_as_percent_of_their_mean_size": 16.5}}}]}